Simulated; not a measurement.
{"formula": "LiCaSi2", "space_group": "Pnma", "property": "surface energy and work function", "of": {"face": "(0 0 1)", "termination": "Si, with Li at 0.46 Å beneath it as cut"}, "method": {"name": "r²SCAN on a slab", "program": "dft", "known_error": "In our r²SCAN tests, work functions were 0.2 eV too low on average and up to 0.7 (37 faces of 16 crystals), and five elements' mean surface energies within 21% of measurement; compounds' are untested."}, "notes": ["The surface stress is rough: in our test on one face of a metal, it went from 0.8 to 1.9 N/m with the mesh and the thickness.", "The cut breaks 19.8 Ca–Si (3.08 to 3.30 Å), 6.6 Li–Li (3.05 Å) and 6.6 Li–Si (2.66 Å) bonds per nm², for the two new faces together.", "The slab is bare and stoichiometric. A learned potential (PET-OMat) chose its cut and starting positions, from which r²SCAN relaxed it. A reconstruction may have been missed, and no other thickness was tried."], "values": {"surface_energy_J_per_m2": 0.84, "work_function_eV": 3.61, "tensile_surface_stress_averaged_over_directions_N_per_m": -0.3, "outer_atoms_move_out_from_slab_middle_A": {"Si": -0.07}}, "structure": {"cell": {"a": 7.953, "b": 3.802, "c": 10.638}, "sites": [["Li", "4c", 0.0011, 0.25, 0.1119], ["Ca", "4c", 0.3671, 0.25, 0.8641], ["Si", "4c", 0.2688, 0.25, 0.5685], ["Si", "4c", 0.3328, 0.25, 0.1734]], "relaxed_in": "r²SCAN", "starting_structure": "a measured one from the Crystallography Open Database", "slab": {"atoms": 16, "thickness_A": 10.6, "surface_cell": {"a": 3.8, "b": 7.95, "gamma": 90.0}}}, "ground_state": {"method": "r²SCAN", "program": "dft", "energy_above_hull_meV_per_atom": 0, "magnetic_order": "none"}, "notes_on_the_results": {"notes": ["Another cut of this face gives 0.79 J/m²."]}, "run_times": {"this_property": ["The learned potential PET-OMat, first guess at the structure, which DFT may not use (16 atoms): 11 s on 4 vCPUs (Intel Xeon).", "The learned potential PET-OMat, screening and relaxations of candidate slabs, 3 runs (at most 112 atoms): from 39 s (1 face) to 4.3 min (14 faces) on 16 vCPUs (AMD EPYC), summing to 6.2 min.", "r²SCAN relaxation in a fixed cell, 5 runs (cell with vacuum): from 14 s (16 atoms, 50 k-points, 5 steps) to 46 s (32 atoms, 40 k-points, 5 steps) on 16 vCPUs (Intel Xeon), summing to 2.8 min.", "r²SCAN single point, 8 runs: from 9 s (16 atoms, 105 k-points, cell with vacuum) to 77 s (32 atoms, 90 k-points, cell with vacuum) on 16 vCPUs, summing to 4.4 min.", "Together these used 3.6 vCPU-hours.", "These runs were for 5 cuts of its faces together."]}}